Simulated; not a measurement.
{"formula": "Sn4O(PO4)2", "space_group": "P2_1/c", "property": "elastic stiffness", "method": {"name": "r²SCAN, from the stresses under strains of about 1% with the atoms relaxed, at 0 K", "program": "dft", "known_error": "In our tests of r²SCAN on semiconductors and insulators without moments, the bulk modulus was typically 6% from the measured one (167 crystals), and the shear modulus 4%, mostly too high (57)."}, "notes": ["The constants are the independent ones, in Voigt's notation, with x along a and y in the plane of a and b.", "The first three moduli are a polycrystal's, as Hill's means of Reuss's and Voigt's bounds, and they give the sound speeds and the Debye temperature. The hydrostatic bulk modulus is a single crystal's, in the limit of zero pressure. The minimum conductivity is Cahill's estimate of what vibrations alone would carry in the same solid fully disordered, at high temperature, and isn't the crystal's.", "An elastically stable crystal can still have unstable vibrations.", "The values leave out spin–orbit coupling.", "The remaining notes are on the crystal's structure and ground state.", "The gap in r²SCAN is typically 20 to 30% too narrow, by our tests."], "values": {"bulk_modulus_GPa": 18.9, "shear_modulus_GPa": 17.5, "young_modulus_GPa": 40.2, "poisson_ratio": 0.15, "elastically_stable": true, "elastic_constants_GPa": {"C11": 46.7, "C12": 12.0, "C13": 1.8, "C22": 63.3, "C23": 7.8, "C33": 33.1, "C44": 17.7, "C55": 10.5, "C66": 26.3, "C15": 0.9, "C25": 1.7, "C35": 6.0, "C46": 1.0}, "density_g_per_cm3": 4.63, "hydrostatic_bulk_modulus_GPa": 17.1, "bulk_modulus_bounds_GPa": [17.1, 20.7], "shear_modulus_bounds_GPa": [16.1, 19.0], "universal_anisotropy_index": 1.1, "bulk_over_shear_modulus": 1.08, "young_moduli_along_x_y_z_GPa": [44.4, 58.6, 28.9], "linear_compressibilities_along_x_y_z_per_TPa": [18.3, 9.09, 30.8], "longitudinal_sound_speed_km_per_s": 3.02, "transverse_sound_speed_km_per_s": 1.95, "mean_sound_speed_km_per_s": 2.14, "debye_temperature_K": 251, "minimum_lattice_thermal_conductivity_W_per_m_K": 0.6}, "structure": {"cell": {"a": 7.432, "b": 9.544, "c": 14.729, "beta": 110.93}, "sites": [["Sn", "4e", 0.1021, 0.178, 0.3992], ["Sn", "4e", 0.166, 0.1228, 0.6712], ["Sn", "4e", 0.3455, 0.0222, 0.1187], ["Sn", "4e", 0.3566, 0.6647, 0.9048], ["P", "4e", 0.0718, 0.5735, 0.3375], ["P", "4e", 0.4044, 0.6611, 0.146], ["O", "4e", 0.02, 0.188, 0.2429], ["O", "4e", 0.0832, 0.5159, 0.6447], ["O", "4e", 0.1151, 0.5402, 0.8846], ["O", "4e", 0.1876, 0.6578, 0.4289], ["O", "4e", 0.1934, 0.6101, 0.1239], ["O", "4e", 0.206, 0.0225, 0.8063], ["O", "4e", 0.4214, 0.6831, 0.6697], ["O", "4e", 0.4639, 0.0749, 0.269], ["O", "4e", 0.4638, 0.6265, 0.0582]], "relaxed_in": "r²SCAN", "starting_structure": "a calculated one from the Materials Project"}, "ground_state": {"method": "r²SCAN", "program": "dft", "energy_above_hull_meV_per_atom": 2, "magnetic_order": "none"}, "run_times": {"this_property": ["r²SCAN relaxation in a fixed cell for the elastic constants, 9 runs (60 atoms, 24 k-points): from 23 s (4 steps) to 5.4 min (8 steps) on 16 vCPUs, summing to 15 min."]}}